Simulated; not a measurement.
{"formula": "Sb4Se3S3", "space_group": "P2_1/m", "property": "electric field gradients and quadrupole couplings", "method": {"name": "r²SCAN+rVV10", "program": "dft", "known_error": "In our tests on 74 crystals, 83 quadrupole couplings of various elements lay typically 10% from the measured ones, and within 25% four times in five, though small ones can be far off."}, "notes": ["The gradients are for atoms at rest. Vzz is the tensor's principal value of largest size. A coupling is the size of eQVzz/h, for the isotope's tabulated quadrupole moment Q (Stone, IAEA, INDC(NDS)-0833, 2021). A site's number counts its element's sites in the structure's order.", "Spin–orbit coupling is left out, which can move the gradients at and beside Sb. In our tests it moved some heavy elements' by next to nothing, and Bi's in Bi₂Se₃ by over half.", "The remaining notes are on the crystal's structure and ground state.", "Without spin–orbit coupling, a narrow gap in r²SCAN+rVV10 of a compound of Sb, Te, Hg or Tl can be too wide as well as too narrow."], "structure": {"cell": {"a": 11.366, "b": 3.913, "c": 11.876, "beta": 91}, "sites": [["Sb", "2e", 0.0246, 0.25, 0.3555], ["Sb", "2e", 0.4655, 0.25, 0.858], ["Sb", "2e", 0.6762, 0.25, 0.5312], ["Sb", "2e", 0.8296, 0.25, 0.0269], ["Se", "2e", 0.443, 0.25, 0.3698], ["Se", "2e", 0.697, 0.25, 0.2094], ["Se", "2e", 0.817, 0.25, 0.7128], ["S", "2e", 0.0586, 0.25, 0.8836], ["S", "2e", 0.1237, 0.25, 0.5415], ["S", "2e", 0.3784, 0.25, 0.0462]], "relaxed_in": "r²SCAN+rVV10", "starting_structure": "an ordered model of a disordered alloy, made by putting other elements into a structure from the Materials Project or the Crystallography Open Database and relaxing it with the learned potential PET-OMat"}, "values": {"sites": {"Sb1": {"Vzz_1e21_V_per_m2": -18.2, "asymmetry": 0.07, "Vzz_axis": "at 17° to its shortest bond (to S)", "isotope": "121Sb", "quadrupole_coupling_size_MHz": 239, "highest_NQR_line_MHz": 71.6}, "Sb2": {"Vzz_1e21_V_per_m2": -18.8, "asymmetry": 0.06, "Vzz_axis": "at 14° to its shortest bond (to S)", "isotope": "121Sb", "quadrupole_coupling_size_MHz": 247, "highest_NQR_line_MHz": 74.0}, "Sb3": {"Vzz_1e21_V_per_m2": -15.7, "asymmetry": 0.3, "Vzz_axis": "at 43° to its shortest bond (to Se)", "isotope": "121Sb", "quadrupole_coupling_size_MHz": 206, "highest_NQR_line_MHz": 60.7}, "Sb4": {"Vzz_1e21_V_per_m2": -17.4, "asymmetry": 0.25, "Vzz_axis": "at 63° to its shortest bond (to S)", "isotope": "121Sb", "quadrupole_coupling_size_MHz": 229, "highest_NQR_line_MHz": 67.8}, "Se1": {"Vzz_1e21_V_per_m2": -30.2, "asymmetry": 0.21}, "Se2": {"Vzz_1e21_V_per_m2": 10.1, "asymmetry": 0.28}, "Se3": {"Vzz_1e21_V_per_m2": 9.82, "asymmetry": 0.44}, "S1": {"Vzz_1e21_V_per_m2": -13.2, "asymmetry": 0.52, "isotope": "33S", "quadrupole_coupling_size_MHz": 22.2, "highest_NQR_line_MHz": 11.6}, "S2": {"Vzz_1e21_V_per_m2": 7.65, "asymmetry": 0.55, "isotope": "33S", "quadrupole_coupling_size_MHz": 12.8, "highest_NQR_line_MHz": 6.74}, "S3": {"Vzz_1e21_V_per_m2": 7.57, "asymmetry": 0.55, "isotope": "33S", "quadrupole_coupling_size_MHz": 12.7, "highest_NQR_line_MHz": 6.66}}}, "ground_state": {"method": "r²SCAN+rVV10", "program": "dft", "energy_above_hull_meV_per_atom": 1, "magnetic_order": "none"}, "notes_on_the_results": {"notes": ["By Löwdin's projections, Sb1's p orbital along the axis of Vzz holds 0.88 electrons, and the two across it 0.77 each on average; Sb2's p orbital along the axis of Vzz holds 0.88 electrons, and the two across it 0.78 each on average; Sb4's p orbital along the axis of Vzz holds 0.90 electrons, and the two across it 0.75 each on average. These counts move charge from anions to cations, so they compare only between sites with like neighbours, and to about 0.03 electron. In our tests an imbalance of under 0.2 electron followed the gradient poorly."]}, "run_times": {"this_property": ["r²SCAN+rVV10 single point with electric field gradients (20 atoms, 84 k-points): 14 s on 16 vCPUs (AMD EPYC).", "r²SCAN+rVV10 single point (20 atoms, 84 k-points): 21 s on 16 vCPUs (AMD EPYC).", "Together these used 9.3 vCPU-minutes."]}}